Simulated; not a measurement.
{"case": "Te in place of As or P at the interface of In₀.₅Ga₀.₅P on GaAs(001)", "method": "The results below are calculated by density functional theory, and not measured. Each follows the name of its functional. The learned potential PET-MAD relaxed 72 starting structures. From its lowest and displacements of the best, r²SCAN in our DFT code (PAW, 500 eV, Gaussian smearing of 0.1 eV) relaxed 18 to 0.02 eV/Å on a shifted 3×3 k-mesh, and gave the listed sites' values on 7×7. The cell keeps the clean superlattice's size. HSE06, also in our DFT code, ran on the whole cell at r²SCAN's structures. Its value is its difference from r²SCAN on 2×2, added to r²SCAN's. Taking that on 2×2 with another shift instead moves the energies and shifts that are given by up to 0.06 eV. Band edges are the bulk crystal's in the same functional, placed in the cell by the potential at its atoms. For the lower density, only each region's lowest site, and any undistorted rival of a distorted one, were relaxed again by r²SCAN in a wider cell, with spin where they had it and values on 4×4. The meshes leave a change of under about 0.03 eV between the densities unresolved. A site has spin only where a moment is given. Nothing has spin–orbit coupling.", "check_against_measurements": "Eight partition energies, of B, P and As between Si or Ge and SiGe and of Be and Zn at junctions on GaAs and InP, were compared with values worked out from measured concentrations, after scaling to the measured alloy where that differed. r²SCAN had the preferred side right in all eight and missed them by 0.05 eV (root mean square), and HSE06 by 0.07 eV, against 0.12 eV for guessing no preference. Arsenic was tested only against Ge, and the values on Si are means over two ordered alloys, of which that with 25% Ge gave P no preference. No measurement tested the segregation energies to the interface itself, the shifts, the offsets, any interstitial, any other dopant or host, or any other sort of junction.", "numerical_checks": "In 13 cases at such junctions, r²SCAN single points in VASP came within 0.02 eV of our DFT code's for one segregation energy each and any shift, and a finer k-mesh moved those by up to 0.02 eV. A longer search found no lower site for that energy. In eight more, with Li, Na, Cu, Br, Tl, Pb, Sc and Cd, r²SCAN in VASP came within 0.03 eV.", "limits": "This is one ordered interface at 0 K, with one dopant atom in each cell. It has no steps, dislocations, vacancies, clusters or second phases, which can dominate a real sample, and nothing tests whether so much of the dopant would dissolve.", "interface": "Calculated figures here are r²SCAN's, unless another method is named. The cell is a coherent (001) superlattice of 30 Å of GaAs and 27 Å of In₀.₅Ga₀.₅P, in the zinc-blende structure, at r²SCAN's lattice constant of GaAs (a = 5.667 Å). The In₀.₅Ga₀.₅P is compressed by 0.2% in the plane. The In₀.₅Ga₀.₅P is an ordered stand-in for the random alloy, in which every P has two In and two Ga neighbours. Its cations have the CuAu order, along an axis in the interface's plane. At both interfaces the GaAs ends in As, which bonds to In and Ga. The atoms and the period were relaxed in r²SCAN from the ideal lattice's sites. No intermixed or stepped interface was tried, and there are no dislocations.", "definitions": "The segregation energy is that of the cell with Te on the lowest site found at the interface, less that with it on the lowest found in one side's interior, both in place of As or P. It is negative where the dopant prefers the interface, which reaches from about 3.8 Å under the boundary to 2.9 Å over it. The boundary is the height at which GaAs, below, meets In₀.₅Ga₀.₅P. The energies in sites count from that lowest site at the interface. Every cell is neutral and has one dopant, so in an interior too the dopants form a sheet. Its carriers can pass to the other side, 1 to 2 nm away, so that reference isn't a bulk crystal's at a set Fermi level. The shift is the rise that the dopant gives to the bands of In₀.₅Ga₀.₅P against those of GaAs, from the electrostatic potential at each side's deep atoms, followed along its slope to the boundary. Only one of the cell's two interfaces is doped. An offset is the edge of In₀.₅Ga₀.₅P less that of GaAs. Sites that replace different atoms are compared at the chemical potentials that the crystals GaAs, GaP and InP set. It wasn't tried in place of Ga or In or as an interstitial, where it may lie lower.", "dopant_density_in_1e14_per_cm2": 1.56, "segregation_energy_eV": {"from the interior of GaAs": {"r2SCAN": -0.02, "HSE06": 0.01}, "from the interior of In₀.₅Ga₀.₅P": {"r2SCAN": 0.01, "HSE06": 0.0}}, "band_offset_shift_eV": {"r2SCAN": null, "HSE06": null}, "lowest_site_at_the_interface": {"relaxed_in": "r2SCAN", "place": "the second atomic layer of In₀.₅Ga₀.₅P", "sort": "in place of P", "height_over_the_boundary_A": 2.2, "neighbours": "2 Ga at 2.69 to 2.71 Å and 2 In at 2.82 to 2.83 Å", "replaces_atom": 89}, "partition_energy_eV": {"inside In₀.₅Ga₀.₅P less inside GaAs": {"r2SCAN": -0.03, "HSE06": 0.02}}, "band_offsets_eV": {"r2SCAN": {"clean": {"valence": -0.23, "conduction": 0.2}}, "HSE06": {"clean": {"valence": -0.27, "conduction": 0.16}}}, "at_a_lower_density_in_r2SCAN": {"dopant_density_in_1e14_per_cm2": 0.78, "segregation_energy_eV": {"from the interior of GaAs": -0.03, "from the interior of In₀.₅Ga₀.₅P": -0.01}, "band_offset_shift_eV": null, "neighbours_at_the_interface": "2 Ga at 2.69 Å and 2 In at 2.81 to 2.82 Å"}, "sites": [{"relaxed_in": "r2SCAN", "place": "the interior of GaAs", "sort": "in place of As", "height_over_the_boundary_A": -14.9, "neighbours": "4 Ga at 2.69 Å", "replaces_atom": 41, "counts_as_the_interface": false, "energy_eV": {"r2SCAN": 0.02, "HSE06": -0.01}}, {"relaxed_in": "r2SCAN", "place": "the seventh atomic layer of GaAs", "sort": "in place of As", "height_over_the_boundary_A": -9.2, "neighbours": "4 Ga at 2.69 Å", "replaces_atom": 57, "counts_as_the_interface": false, "energy_eV": {"r2SCAN": 0.02}}, {"relaxed_in": "r2SCAN", "place": "the third atomic layer of GaAs", "sort": "in place of As", "height_over_the_boundary_A": -3.6, "neighbours": "4 Ga at 2.68 to 2.70 Å", "replaces_atom": 73, "counts_as_the_interface": true, "energy_eV": {"r2SCAN": 0.01}, "band_offset_shift_eV": {"r2SCAN": null}}, {"relaxed_in": "r2SCAN", "place": "the first atomic layer of GaAs", "sort": "in place of As", "height_over_the_boundary_A": -0.7, "neighbours": "3 Ga at 2.68 to 2.72 Å and 1 In at 2.82 Å", "replaces_atom": 81, "counts_as_the_interface": true, "energy_eV": {"r2SCAN": 0.0, "HSE06": -0.01}, "band_offset_shift_eV": {"r2SCAN": null, "HSE06": null}}, {"relaxed_in": "r2SCAN", "place": "the second atomic layer of In₀.₅Ga₀.₅P", "sort": "in place of P", "height_over_the_boundary_A": 2.2, "neighbours": "2 Ga at 2.69 to 2.71 Å and 2 In at 2.82 to 2.83 Å", "replaces_atom": 89, "counts_as_the_interface": true, "energy_eV": {"r2SCAN": 0.0, "HSE06": 0.0}, "band_offset_shift_eV": {"r2SCAN": null, "HSE06": null}}, {"relaxed_in": "r2SCAN", "place": "the interior of In₀.₅Ga₀.₅P", "sort": "in place of P", "height_over_the_boundary_A": 13.5, "neighbours": "2 Ga at 2.71 to 2.72 Å and 2 In at 2.82 Å", "replaces_atom": 121, "counts_as_the_interface": false, "energy_eV": {"r2SCAN": -0.01, "HSE06": 0.0}}], "change_in_an_electrons_potential_energy": {"about": "In r²SCAN, with the dopant on that lowest site: the median over the other atoms in slices of 4 Å, against the deep atoms of GaAs.", "height_over_the_boundary_A": [-29, -26, -22, -18, -13, -10, -6, -2, 2, 6, 10, 14, 18, 22, 26], "eV": [0.03, 0.03, 0.02, 0.02, -0.01, -0.04, -0.1, -0.23, -0.4, -0.23, -0.1, -0.05, -0.01, 0.01, 0.02]}, "why_null": ["For r²SCAN's shift, HSE06's shift, the lower density's shift and a shift in sites: the doped cell has a partly filled band or bent bands, so that the shift depends on where it's read."], "structures": {"about": "Cartesian positions in Å, both relaxed in r²SCAN. The doped one has the lowest site at the interface, and began from PET-MAD's relaxed structure. Atoms count from 1.", "cell": [[8.0147, 0.0, 0.0], [0.0, 8.0147, 0.0], [0.0, 0.0, 56.9266]], "boundary_z": 29.83, "clean": ["As 4.111 2.027 0.758", "As 0.104 6.034 0.758", "As 3.902 5.989 0.758", "As -0.105 1.981 0.758", "Ga 0.000 0.000 2.186", "Ga 4.007 4.008 2.186", "Ga 4.007 0.001 2.144", "Ga -0.001 4.008 2.144", "As 2.012 0.024 3.584", "As 6.020 4.031 3.584", "As 6.001 -0.023 3.584", "As 1.994 3.984 3.584", "Ga 2.003 2.004 5.021", "Ga 6.010 6.011 5.021", "Ga 2.003 6.011 4.979", "Ga 6.011 2.004 4.979", "As 4.016 2.007 6.417", "As 0.009 6.014 6.417", "As 3.998 6.009 6.417", "As -0.009 2.001 6.417", "Ga 0.000 0.000 7.835", "Ga 4.007 4.008 7.836", "Ga 4.007 0.000 7.831", "Ga -0.001 4.008 7.831", "As 2.004 0.003 9.249", "As 6.011 4.010 9.250", "As 6.010 -0.002 9.250", "As 2.002 4.005 9.250", "Ga 2.003 2.004 10.668", "Ga 6.010 6.011 10.668", "Ga 2.003 6.011 10.664", "Ga 6.011 2.004 10.664", "As 4.008 2.004 12.082", "As 0.001 6.011 12.082", "As 4.006 6.011 12.082", "As -0.001 2.004 12.082", "Ga 0.000 0.000 13.499", "Ga 4.007 4.007 13.499", "Ga 4.007 0.000 13.499", "Ga 0.000 4.007 13.499", "As 2.003 0.000 14.915", "As 6.010 4.007 14.915", "As 6.011 0.000 14.915", "As 2.004 4.007 14.915", "Ga 2.004 2.003 16.332", "Ga 6.011 6.011 16.332", "Ga 2.003 6.011 16.332", "Ga 6.011 2.004 16.332", "As 4.007 2.002 17.748", "As 0.000 6.009 17.748", "As 4.007 6.012 17.748", "As 0.000 2.004 17.748", "Ga 0.000 -0.001 19.162", "Ga 4.007 4.007 19.162", "Ga 4.007 0.000 19.167", "Ga 0.000 4.007 19.167", "As 2.001 -0.002 20.581", "As 6.008 4.006 20.581", "As 6.013 0.000 20.581", "As 2.006 4.008 20.581", "Ga 2.003 2.003 21.995", "Ga 6.011 6.011 21.995", "Ga 2.003 6.010 21.999", "Ga 6.010 2.003 22.000", "As 4.004 1.994 23.413", "As -0.003 6.001 23.413", "As 4.009 6.020 23.413", "As 0.002 2.012 23.414", "Ga -0.001 -0.001 24.809", "Ga 4.007 4.007 24.809", "Ga 4.006 0.000 24.851", "Ga -0.001 4.007 24.851", "As 1.979 -0.009 26.246", "As 5.987 3.998 26.246", "As 6.033 0.009 26.246", "As 2.026 4.016 26.246", "Ga 2.003 2.004 27.644", "Ga 6.010 6.011 27.644", "Ga 2.002 6.011 27.686", "Ga 6.010 2.003 27.686", "As 3.983 1.899 29.072", "As -0.024 5.906 29.072", "As 4.029 6.116 29.072", "As 0.022 2.108 29.071", "In -0.001 0.000 30.570", "In 4.006 4.007 30.571", "Ga 4.006 0.000 30.624", "Ga -0.001 4.007 30.624", "P 2.076 -0.110 32.015", "P 6.084 3.898 32.015", "P 5.936 0.110 32.015", "P 1.929 4.117 32.015", "In 2.003 2.004 33.413", "In 6.010 6.012 33.413", "Ga 2.002 6.011 33.458", "Ga 6.010 2.004 33.458", "P 4.082 1.916 34.856", "P 0.075 5.923 34.856", "P 3.931 6.100 34.856", "P -0.077 2.092 34.856", "In -0.001 0.000 36.274", "In 4.006 4.008 36.274", "Ga 4.006 0.000 36.279", "Ga -0.001 4.008 36.279", "P 2.088 -0.088 37.697", "P 6.095 3.919 37.697", "P 5.925 0.089 37.697", "P 1.918 4.096 37.697", "In 2.003 2.004 39.115", "In 6.010 6.011 39.115", "Ga 2.003 6.011 39.119", "Ga 6.010 2.004 39.119", "P 4.091 1.918 40.537", "P 0.084 5.926 40.537", "P 3.922 6.097 40.537", "P -0.086 2.090 40.537", "In -0.001 0.001 41.958", "In 4.007 4.008 41.958", "Ga 4.007 0.000 41.958", "Ga 0.000 4.008 41.958", "P 2.089 -0.085 43.378", "P 6.097 3.922 43.378", "P 5.924 0.086 43.378", "P 1.917 4.094 43.378", "In 2.003 2.004 44.798", "In 6.010 6.011 44.799", "Ga 2.003 6.012 44.799", "Ga 6.010 2.004 44.798", "P 4.093 1.919 46.219", "P 0.085 5.927 46.219", "P 3.921 6.096 46.219", "P -0.087 2.089 46.219", "In 0.000 0.001 47.642", "In 4.007 4.008 47.642", "Ga 4.007 0.000 47.637", "Ga 0.000 4.008 47.637", "P 2.092 -0.084 49.060", "P 6.099 3.923 49.060", "P 5.922 0.085 49.060", "P 1.915 4.093 49.060", "In 2.003 2.004 50.482", "In 6.010 6.011 50.482", "Ga 2.003 6.012 50.477", "Ga 6.010 2.004 50.477", "P 4.095 1.928 51.900", "P 0.088 5.936 51.900", "P 3.918 6.087 51.900", "P -0.089 2.080 51.900", "In -0.001 0.000 53.343", "In 4.007 4.008 53.343", "Ga 4.007 0.000 53.299", "Ga 0.000 4.008 53.299", "P 2.113 -0.073 54.741", "P 6.120 3.934 54.742", "P 5.901 0.074 54.741", "P 1.894 4.081 54.742", "In 2.003 2.004 56.186", "In 6.010 6.012 56.186", "Ga 2.003 6.011 56.133", "Ga 6.010 2.004 56.133"], "doped": ["As 4.103 2.066 0.745", "As 0.095 6.073 0.745", "As 3.891 6.026 0.745", "As -0.116 2.019 0.745", "Ga -0.011 0.039 2.168", "Ga 3.996 4.046 2.168", "Ga 3.996 0.039 2.124", "Ga -0.011 4.046 2.124", "As 2.002 0.063 3.560", "As 6.009 4.071 3.560", "As 5.990 0.016 3.560", "As 1.983 4.023 3.560", "Ga 1.991 2.043 4.992", "Ga 5.999 6.051 4.992", "Ga 1.992 6.051 4.948", "Ga 5.999 2.043 4.948", "As 4.005 2.047 6.382", "As -0.003 6.054 6.382", "As 3.985 6.048 6.382", "As -0.022 2.041 6.382", "Ga -0.013 0.040 7.795", "Ga 3.994 4.048 7.795", "Ga 3.994 0.040 7.790", "Ga -0.013 4.048 7.790", "As 1.991 0.044 9.204", "As 5.999 4.051 9.205", "As 5.997 0.038 9.205", "As 1.989 4.045 9.204", "Ga 1.990 2.044 10.617", "Ga 5.997 6.052 10.618", "Ga 1.990 6.052 10.612", "Ga 5.997 2.044 10.613", "As 3.994 2.045 12.027", "As -0.013 6.053 12.027", "As 3.992 6.052 12.027", "As -0.015 2.044 12.027", "Ga -0.014 0.041 13.438", "Ga 3.993 4.049 13.437", "Ga 3.992 0.041 13.438", "Ga -0.014 4.049 13.437", "As 1.989 0.042 14.852", "As 5.996 4.050 14.848", "As 5.996 0.042 14.850", "As 1.989 4.049 14.850", "Ga 1.989 2.046 16.262", "Ga 5.996 6.052 16.259", "Ga 1.989 6.052 16.261", "Ga 5.996 2.047 16.259", "As 3.993 2.047 17.673", "As -0.017 6.051 17.673", "As 3.993 6.053 17.673", "As -0.017 2.048 17.672", "Ga -0.017 0.043 19.077", "Ga 3.993 4.050 19.084", "Ga 3.994 0.043 19.082", "Ga -0.017 4.050 19.087", "As 1.986 0.044 20.488", "As 5.993 4.048 20.503", "As 5.998 0.043 20.495", "As 1.989 4.052 20.496", "Ga 1.988 2.044 21.900", "Ga 5.996 6.056 21.908", "Ga 1.987 6.060 21.901", "Ga 5.996 2.042 21.912", "As 3.985 2.033 23.320", "As -0.012 6.053 23.321", "As 3.989 6.070 23.317", "As -0.009 2.050 23.322", "Ga -0.014 0.044 24.724", "Ga 3.983 4.053 24.693", "Ga 3.992 0.043 24.759", "Ga -0.003 4.052 24.735", "As 1.968 0.030 26.169", "As 5.975 4.054 26.106", "As 6.016 0.055 26.159", "As 2.014 4.057 26.147", "Ga 1.995 2.049 27.550", "Ga 6.001 6.037 27.528", "Ga 1.993 6.044 27.597", "Ga 6.002 2.083 27.552", "As 3.994 2.004 28.967", "As -0.046 5.906 28.976", "As 4.033 6.118 28.979", "As -0.002 2.206 28.961", "In -0.230 0.058 30.327", "In 4.007 4.055 30.555", "Ga 4.195 0.063 30.397", "Ga -0.024 4.047 30.591", "Te 2.037 -0.061 31.999", "P 6.075 3.927 32.004", "P 5.922 0.143 32.001", "P 1.911 4.161 31.990", "In 1.986 2.258 33.617", "In 5.996 6.034 33.410", "Ga 1.980 5.817 33.672", "Ga 6.000 2.040 33.464", "P 4.104 1.942 34.909", "P 0.007 5.921 34.933", "P 3.953 6.109 34.915", "P -0.135 2.131 34.926", "In -0.009 0.023 36.329", "In 4.015 4.025 36.353", "Ga 4.017 0.021 36.338", "Ga -0.048 4.024 36.378", "P 2.086 -0.062 37.736", "P 6.073 3.945 37.803", "P 5.927 0.120 37.763", "P 1.906 4.124 37.743", "In 1.997 2.031 39.163", "In 6.003 6.053 39.194", "Ga 1.997 6.038 39.172", "Ga 6.005 2.022 39.205", "P 4.076 1.944 40.594", "P 0.084 5.959 40.592", "P 3.908 6.134 40.592", "P -0.083 2.119 40.594", "In -0.004 0.031 42.013", "In 3.999 4.039 42.004", "Ga 3.994 0.032 42.016", "Ga 0.001 4.040 42.009", "P 2.081 -0.053 43.431", "P 6.092 3.955 43.416", "P 5.917 0.120 43.421", "P 1.914 4.129 43.426", "In 1.997 2.040 44.842", "In 6.004 6.044 44.835", "Ga 1.998 6.044 44.844", "Ga 6.005 2.039 44.836", "P 4.089 1.955 46.253", "P 0.077 5.961 46.253", "P 3.917 6.131 46.254", "P -0.094 2.125 46.253", "In -0.008 0.036 47.669", "In 4.001 4.043 47.671", "Ga 4.002 0.036 47.665", "Ga -0.008 4.043 47.666", "P 2.085 -0.048 49.080", "P 6.092 3.959 49.083", "P 5.916 0.122 49.083", "P 1.907 4.129 49.082", "In 1.995 2.040 50.498", "In 6.003 6.048 50.499", "Ga 1.996 6.048 50.493", "Ga 6.003 2.040 50.494", "P 4.087 1.965 51.910", "P 0.081 5.973 51.910", "P 3.910 6.124 51.910", "P -0.096 2.116 51.911", "In -0.009 0.037 53.348", "In 3.998 4.045 53.348", "Ga 3.998 0.038 53.302", "Ga -0.009 4.045 53.302", "P 2.105 -0.035 54.740", "P 6.112 3.972 54.740", "P 5.891 0.111 54.740", "P 1.884 4.119 54.740", "In 1.993 2.042 56.179", "In 6.001 6.049 56.179", "Ga 1.994 6.049 56.124", "Ga 6.001 2.042 56.123"]}, "run_times": ["r²SCAN relaxation in our DFT code, 19 runs (160 atoms): 186 to 725 s each on 16 vCPUs (AMD EPYC).", "search of the dopant's sites with the learned potential PET-MAD (160 atoms): 106 s on 16 vCPUs (Intel Xeon).", "r²SCAN single point in our DFT code, 12 runs (2 to 160 atoms): 5 to 106 s each on 16 vCPUs (AMD EPYC).", "r²SCAN single point in our DFT code, 13 runs (160 atoms): 201 to 532 s each on 32 vCPUs (AMD EPYC).", "HSE06 single point in our DFT code, 10 runs (160 atoms): 162 to 267 s each on 32 vCPUs (AMD EPYC).", "HSE06 single point in our DFT code, 2 runs (2 atoms): 9 s each on 16 vCPUs (AMD EPYC).", "r²SCAN relaxation in our DFT code, 4 runs (320 atoms): 185 to 510 s each on 32 vCPUs (AMD EPYC).", "r²SCAN single point in our DFT code, 4 runs (320 atoms): 650 to 1,611 s each on 60 vCPUs (Intel Xeon).", "r²SCAN band edges of a bulk crystal in our DFT code, 4 runs (2 to 8 atoms): 2 to 15 s each on 16 vCPUs (AMD EPYC).", "HSE06 band edges of a bulk crystal in our DFT code, 2 runs (2 to 8 atoms): 8 to 30 s each on 16 vCPUs (AMD EPYC)."]}